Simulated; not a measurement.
{"formula": "AcRh2Si", "space_group": "Cmcm", "property": "relaxed structure and formation energy", "method": {"name": "r²SCAN", "program": "dft", "known_error": "On alloys and other crystals with few anions or none in our tests, it missed measured formation enthalpies by 0.05 eV per atom and volumes by 1.5% on average."}, "notes": ["A learned potential took the relaxation's first steps, and DFT finished it. No distortion of lower symmetry was looked for, except any that an order of spins or orbitals brings, so the crystal may be unstable against one.", "The values with spin–orbit coupling rest on a further run, with no atom moved. All the others leave it out.", "The hull is built from a list of measured and predicted phases of these elements, in the same method. Most of those were relaxed by a learned potential and then loosely by DFT, which in a few left the potential's cell as it was.", "In our tests the cohesive energies of 22 transition metals missed by 0.4 eV per atom on average, and a compound carries its elements' errors in proportion.", "The states at the Fermi level are averaged over about 0.1 eV.", "A label such as Rh1 counts that element's sites, in the structure's order.", "The formation energy is relative to fcc Ac, fcc Rh and diamond Si.", "Actinium has no stable isotope, so this crystal is radioactive."], "structure": {"cell": {"a": 4.182, "b": 18.148, "c": 4.173}, "sites": [["Ac", "4c", 0, 0.0971, 0.25], ["Rh", "4c", 0, 0.4496, 0.25], ["Rh", "4c", 0, 0.7506, 0.25], ["Si", "4c", 0, 0.3171, 0.25]], "relaxed_in": "r²SCAN", "before_relaxation": {"source": "a guess, made by putting other elements into another crystal's structure, and relaxing or resizing it with learned potentials", "space_group": "Cmcm", "cell": {"a": 4.185, "b": 18.075, "c": 4.154}, "sites": [["Ac", "4c", 0, 0.0959, 0.25], ["Rh", "4c", 0, 0.4491, 0.25], ["Rh", "4c", 0, 0.7504, 0.25], ["Si", "4c", 0, 0.3171, 0.25]]}}, "values": {"formation_energy_eV_per_atom": -1.005, "energy_above_hull_meV_per_atom": 0, "cohesive_energy_eV_per_atom": 5.77, "band_gap_eV": 0.0, "states_at_fermi_level_per_eV_per_atom": 0.43, "unenhanced_sommerfeld_coefficient_mJ_per_K2_per_mol_of_atoms": 1.02, "density_g_per_cm3": 9.67, "volume_Å3_per_atom": 19.8, "magnetic_order": "none", "formation_energy_with_spin_orbit_eV_per_atom": -1.011, "band_gap_with_spin_orbit_eV": 0.0, "states_at_fermi_level_with_spin_orbit_per_eV_per_atom": 0.42, "dimensions_of_bonding": 3, "is_polar": false, "nearest_neighbours_Å": {"Rh–Si": 2.41, "Ac–Rh": 3.07}, "neighbours": {"Ac": "10 Rh at 3.07 to 3.48 Å, 4 Si at 3.34 Å and 6 Ac (2 at 4.10, 2 at 4.17 and 2 at 4.18 Å) [1 more Si at 3.99 Å]", "Rh1": "1 Si at 2.41 Å, 2 Rh at 2.77 Å and 6 Ac (4 at 3.07 and 2 at 3.40 Å)", "Rh2": "4 Si (2 at 2.41 and 2 at 2.42 Å), 4 Rh at 2.95 Å and 4 Ac (2 at 3.46 and 2 at 3.48 Å)", "Si": "5 Rh (3 at 2.41 and 2 at 2.42 Å) and 4 Ac at 3.34 Å [1 more Ac at 3.99 Å]"}, "shortest_distances_of_other_pairs_Å": {"Si–Si": 3.83}, "lowest_mixture_of_other_formulas": [{"formula": "AcRh3Si2", "space_group": "Imma", "share_of_atoms": 0.75, "formation_energy_eV_per_atom": -1.065, "structure_is_by_analogy": true}, {"formula": "AcRh", "space_group": "P6_3/mmc", "share_of_atoms": 0.25, "formation_energy_eV_per_atom": -0.747, "structure_is_by_analogy": true}], "energy_above_that_mixture_meV_per_atom": -20}, "notes_on_the_results": {"notes": ["Learned potentials relaxed some other structures of this formula and put them higher, and DFT didn't calculate them. The nearest is in space group P6_3/mmc, and is estimated to lie about 75 meV per atom higher.", "The relaxed crystal is itself among the listed phases, one built by analogy with a form of CeRh₂Si.", "No lower state came from starting with parallel or opposed spins."]}, "run_times": {"relaxation_and_ground_state": ["The learned potential PET-MAD, first guess at the structure, which DFT may not use (8 atoms): 15 s on 4 vCPUs (AMD EPYC).", "r²SCAN single point, 9 runs (8 atoms): from 15 s (196 k-points, light settings) to 3.0 min (196 k-points, spin-polarised, light settings) on 4 vCPUs (Intel Xeon), summing to 8.6 min.", "r²SCAN single point, 4 runs (16 atoms, spin-polarised, light settings): from 32 s (100 k-points) to 1.7 min (120 k-points) on 16 vCPUs (Intel Xeon), summing to 3.4 min.", "r²SCAN relaxation (8 atoms, 270 k-points, 6 steps): 39 s on 16 vCPUs (Intel Xeon).", "r²SCAN single point with band energies (8 atoms, 320 k-points, bands at 254 k-points): 28 s on 16 vCPUs (Intel Xeon).", "r²SCAN single point with density of states (8 atoms, 189 k-points, 1,512-point k-mesh for the density of states): 20 s on 16 vCPUs (Intel Xeon).", "r²SCAN+SOC single point with density of states (8 atoms, 189 k-points, 1,512-point k-mesh for the density of states): 3.6 min on 16 vCPUs (Intel Xeon).", "Together these used 2.8 vCPU-hours."]}}